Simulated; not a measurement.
{"series": "CH3C(C)O* → CH2C(C)O* + H*, on the clean faces of conductors", "what_changes": "the face", "about": "These values are gathered from the members' own records, and the series may have further members that aren't given here. A pair of members is compared in the methods that have both. The methods disagree on it if two put it in opposite orders, each by more than any stated margin, and it's otherwise too close to tell if one is within that margin. Signs are counted likewise. A percentage is null where the mean size is within the margin. Agreement between methods doesn't show that they're right.", "quantities": [{"quantity": "the reaction's energy, in eV", "methods_and_checks": ["Plane-wave PAW DFT. rev-vdW-DF2 made the structures and vibrations, from starts that learned potentials proposed, and r²SCAN+rVV10, optB88-vdW and RPBE are single points on those structures. optB88-vdW is close kin to rev-vdW-DF2, so their agreement shows little, and RPBE has no dispersion, so it binds large fragments too weakly. A star marks what is adsorbed. Each fragment is alone in its cell on a clean face, where a film that grows is crowded and rough. Energies are electronic, with no zero-point energy unless they say so. Against 9 binding energies of H, O and small molecules on Ru, Rh and Ir, derived from measurements, the mean absolute error was 0.33 eV (29% of the mean size) in rev-vdW-DF2, 0.49 (43%) in r²SCAN+rVV10, 0.33 (29%) in optB88-vdW and 0.29 (25%) in RPBE. In rev-vdW-DF2, all of them were too strong. RPBE's error is mostly that of NH₃ and two alkanes, which it binds too weakly or not at all. In rev-vdW-DF2, 7 differences between them of over 0.2 eV (0.61 on average) were 25% off, and 100% had the right sign. So rev-vdW-DF2 missed our pass mark (0.2 eV and 25%, with differences under 50% off and 85% right in sign). Trends between faces are barely tested. No measured case had a halogen, a precursor or a large ligand, or was on Mo or a compound."], "members": [{"member": "Mo(110)", "rev-vdW-DF2": -0.24, "r²SCAN+rVV10": -0.32, "optB88-vdW": -0.2, "RPBE": -0.05}, {"member": "Mo(321)", "rev-vdW-DF2": -0.16, "r²SCAN+rVV10": -0.22, "optB88-vdW": -0.14, "RPBE": 0.05}, {"member": "Ru(10-15)", "rev-vdW-DF2": -0.35, "r²SCAN+rVV10": -0.41, "optB88-vdW": -0.3, "RPBE": -0.3}], "agreement": {"margin": 0.05, "all methods but RPBE": {"on_each_member's_sign": {"agree": 3, "disagree": 0}, "on_each_pair's_order": {"agree": 3, "disagree": 0}}, "all methods": {"on_each_member's_sign": {"agree": 1, "disagree": 0, "too_close_to_tell": 2}, "on_each_pair's_order": {"agree": 3, "disagree": 0}}, "r²SCAN+rVV10 against rev-vdW-DF2": {"on_each_member's_sign": {"agree": 3, "disagree": 0}, "on_each_pair's_order": {"agree": 3, "disagree": 0}, "mean_difference": -0.0667, "mean_absolute_difference_as_percent_of_the_mean_size": 26.7, "mean_absolute_difference_in_changes_between_members_as_percent_of_their_mean_size": 10.5}, "optB88-vdW against rev-vdW-DF2": {"on_each_member's_sign": {"agree": 3, "disagree": 0}, "on_each_pair's_order": {"agree": 3, "disagree": 0}, "mean_difference": 0.0367, "mean_absolute_difference_as_percent_of_the_mean_size": 14.7, "mean_absolute_difference_in_changes_between_members_as_percent_of_their_mean_size": 15.8}, "RPBE against rev-vdW-DF2": {"on_each_member's_sign": {"agree": 1, "disagree": 0, "too_close_to_tell": 2}, "on_each_pair's_order": {"agree": 3, "disagree": 0}, "mean_difference": 0.15, "mean_absolute_difference_as_percent_of_the_mean_size": 60.0, "mean_absolute_difference_in_changes_between_members_as_percent_of_their_mean_size": 84.2}}}, {"quantity": "the barrier, as the rise from the reactants to the highest of them, the top and the products, in eV", "methods_and_checks": ["Plane-wave PAW DFT. rev-vdW-DF2 made the structures and vibrations, from starts that learned potentials proposed, and r²SCAN+rVV10, optB88-vdW and RPBE are single points on those structures. optB88-vdW is close kin to rev-vdW-DF2, so their agreement shows little, and RPBE has no dispersion, so it binds large fragments too weakly. A star marks what is adsorbed. Each fragment is alone in its cell on a clean face, where a film that grows is crowded and rough. Energies are electronic, with no zero-point energy unless they say so. Against 15 barriers of small molecules on Ru, Rh, Ir and NiAl, derived from measurements (three are those of functionals that match molecular beams, one of them RPBE), the mean absolute error was 0.41 eV (46% of the mean size) in rev-vdW-DF2, 0.50 (55%) in r²SCAN+rVV10, 0.35 (39%) in optB88-vdW and 0.16 (18%) in RPBE. On average rev-vdW-DF2 put the 7 from the gas 0.56 eV (77%) too low, the 5 splittings on the surface 0.29 eV (31%) too low and the 3 recombinations 0.28 eV (22%) too high. In rev-vdW-DF2, 29 differences between them of over 0.2 eV (0.87 on average) were 58% off, and 86% had the right sign. So rev-vdW-DF2 missed our pass mark (0.2 eV and 25%, with differences under 50% off and 85% right in sign). RPBE met it. Trends between faces are barely tested. No measured case had a halogen, a precursor or a large ligand, or was on Mo or a silicide."], "members": [{"member": "Mo(110)", "rev-vdW-DF2": 0.56, "r²SCAN+rVV10": 0.56, "optB88-vdW": 0.65, "RPBE": 0.74}, {"member": "Mo(321)", "rev-vdW-DF2": 0.61, "r²SCAN+rVV10": 0.61, "optB88-vdW": 0.66, "RPBE": 0.7}, {"member": "Ru(10-15)", "rev-vdW-DF2": 0.33, "r²SCAN+rVV10": 0.34, "optB88-vdW": 0.41, "RPBE": 0.38}], "agreement": {"margin": 0.05, "all methods but RPBE": {"on_each_member's_sign": {"agree": 3, "disagree": 0}, "on_each_pair's_order": {"agree": 2, "disagree": 0, "too_close_to_tell": 1}}, "all methods": {"on_each_member's_sign": {"agree": 3, "disagree": 0}, "on_each_pair's_order": {"agree": 2, "disagree": 0, "too_close_to_tell": 1}}, "r²SCAN+rVV10 against rev-vdW-DF2": {"on_each_member's_sign": {"agree": 3, "disagree": 0}, "on_each_pair's_order": {"agree": 2, "disagree": 0, "too_close_to_tell": 1}, "mean_difference": 0.00333, "mean_absolute_difference_as_percent_of_the_mean_size": 0.7, "mean_absolute_difference_in_changes_between_members_as_percent_of_their_mean_size": 3.6}, "optB88-vdW against rev-vdW-DF2": {"on_each_member's_sign": {"agree": 3, "disagree": 0}, "on_each_pair's_order": {"agree": 2, "disagree": 0, "too_close_to_tell": 1}, "mean_difference": 0.0733, "mean_absolute_difference_as_percent_of_the_mean_size": 14.7, "mean_absolute_difference_in_changes_between_members_as_percent_of_their_mean_size": 14.3}, "RPBE against rev-vdW-DF2": {"on_each_member's_sign": {"agree": 3, "disagree": 0}, "on_each_pair's_order": {"agree": 2, "disagree": 0, "too_close_to_tell": 1}, "mean_difference": 0.107, "mean_absolute_difference_as_percent_of_the_mean_size": 21.3, "mean_absolute_difference_in_changes_between_members_as_percent_of_their_mean_size": 46.4}}}]}